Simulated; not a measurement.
{"series": "Wet etching by HOCl, as an oxidant, with 3 further water molecules: Ge(GeH₃)–GeH₃, with H or OH on the centre", "what_changes": "the number of OH groups on the centre", "about": "These values are gathered from the members' own records, and the series may have further members that aren't given here. A pair of members is compared in the methods that have both. The methods disagree on it if two put it in opposite orders, each by more than any stated margin, and it's otherwise too close to tell if one is within that margin. Signs are counted likewise. A percentage is null where the mean size is within the margin. Agreement between methods doesn't show that they're right.", "quantities": [{"quantity": "the free-energy barrier at 25 °C, in kJ/mol, as the largest rise from the separate reactants, their complex or an intermediate", "methods_and_checks": ["Each cluster is a free molecule, whose name gives the bond that breaks after a dash, or as atoms 1 and 2 of its SMILES, and one step's rate isn't a film's etch rate. The functionals' values are def2-TZVPD single points by PySCF 2.15.1, in SMD water unless another continuum is named, on B3LYP-D4's structures, which a learned potential proposed, and with B3LYP-D4's vibrations. Any CCSD(T) is Psi4 1.11's DLPNO, with MP2's correction to the basis limit and ωB97M-V's solvation. The separate reactants are the cluster alone, and the etchant with its waters, each at 1 mol/L but for water, which is pure. Every method's barrier is along the path whose top is the lowest found by ωB97M-V, though it may start from a minimum beside that path, and every method's highest free energy is on that same path, which needn't be the lowest by the other methods. These calculations missed their check against measurements. ωB97M-V's barriers are 13 kJ/mol (17%) off on average for molecules in water, and order 49 of 53 clearly different pairs rightly, but its differences are about as far off as the measured ones are large. Against films' etch rates it's 27 kJ/mol (30%) off for Si, Ge and their compounds, and 44 (54%) too low for metals' oxides. It orders only 24 of 35 clear pairs of films rightly, and wrongly makes nitride faster than silica in dilute HF, and Ge slower than Si in H₂O₂.", "The products' complex is the lowest oxidised form that was found, which may lie further steps beyond the last saddle.", "The search sought only the transfer of the oxidant's O, and not of its Cl, which may be much faster."], "members": [{"member": "GeH₂(GeH₃)–GeH₃", "note": "Oxidation in one step. Its record lists a doubt.", "ωB97M-V": 143.1, "PBE0-D3(BJ)": 117.7, "r²SCAN-D4": 87.9, "LC-ωPBE-D3(BJ)": 171.1, "ωB97M-V in C-PCM": 154.8}, {"member": "Ge(GeH₃)(OH)₂–GeH₃", "note": "Oxidation in several steps. Its record lists a doubt.", "ωB97M-V": 103.8, "PBE0-D3(BJ)": 82.1, "r²SCAN-D4": 55.3, "LC-ωPBE-D3(BJ)": 131.1, "ωB97M-V in C-PCM": 106.2}], "agreement": {"margin": 4.0, "all methods": {"on_each_member's_sign": {"agree": 2, "disagree": 0}, "on_each_pair's_order": {"agree": 1, "disagree": 0}}, "PBE0-D3(BJ) against ωB97M-V": {"on_each_member's_sign": {"agree": 2, "disagree": 0}, "on_each_pair's_order": {"agree": 1, "disagree": 0}, "mean_difference": -23.5, "mean_absolute_difference_as_percent_of_the_mean_size": 19.1, "mean_absolute_difference_in_changes_between_members_as_percent_of_their_mean_size": 9.4}, "r²SCAN-D4 against ωB97M-V": {"on_each_member's_sign": {"agree": 2, "disagree": 0}, "on_each_pair's_order": {"agree": 1, "disagree": 0}, "mean_difference": -51.8, "mean_absolute_difference_as_percent_of_the_mean_size": 42.0, "mean_absolute_difference_in_changes_between_members_as_percent_of_their_mean_size": 17.0}, "LC-ωPBE-D3(BJ) against ωB97M-V": {"on_each_member's_sign": {"agree": 2, "disagree": 0}, "on_each_pair's_order": {"agree": 1, "disagree": 0}, "mean_difference": 27.6, "mean_absolute_difference_as_percent_of_the_mean_size": 22.4, "mean_absolute_difference_in_changes_between_members_as_percent_of_their_mean_size": 1.8}, "ωB97M-V in C-PCM against ωB97M-V": {"on_each_member's_sign": {"agree": 2, "disagree": 0}, "on_each_pair's_order": {"agree": 1, "disagree": 0}, "mean_difference": 7.05, "mean_absolute_difference_as_percent_of_the_mean_size": 5.7, "mean_absolute_difference_in_changes_between_members_as_percent_of_their_mean_size": 23.7}}}, {"quantity": "the path's highest free energy above the separate reactants at 25 °C, in kJ/mol", "methods_and_checks": ["Each cluster is a free molecule, whose name gives the bond that breaks after a dash, or as atoms 1 and 2 of its SMILES, and one step's rate isn't a film's etch rate. The functionals' values are def2-TZVPD single points by PySCF 2.15.1, in SMD water unless another continuum is named, on B3LYP-D4's structures, which a learned potential proposed, and with B3LYP-D4's vibrations. Any CCSD(T) is Psi4 1.11's DLPNO, with MP2's correction to the basis limit and ωB97M-V's solvation. The separate reactants are the cluster alone, and the etchant with its waters, each at 1 mol/L but for water, which is pure. Every method's barrier is along the path whose top is the lowest found by ωB97M-V, though it may start from a minimum beside that path, and every method's highest free energy is on that same path, which needn't be the lowest by the other methods. These calculations missed their check against measurements. ωB97M-V's barriers are 13 kJ/mol (17%) off on average for molecules in water, and order 49 of 53 clearly different pairs rightly, but its differences are about as far off as the measured ones are large. Against films' etch rates it's 27 kJ/mol (30%) off for Si, Ge and their compounds, and 44 (54%) too low for metals' oxides. It orders only 24 of 35 clear pairs of films rightly, and wrongly makes nitride faster than silica in dilute HF, and Ge slower than Si in H₂O₂.", "The products' complex is the lowest oxidised form that was found, which may lie further steps beyond the last saddle.", "The search sought only the transfer of the oxidant's O, and not of its Cl, which may be much faster."], "members": [{"member": "GeH₂(GeH₃)–GeH₃", "ωB97M-V": 143.1, "PBE0-D3(BJ)": 117.7, "r²SCAN-D4": 87.9, "LC-ωPBE-D3(BJ)": 171.1, "ωB97M-V in C-PCM": 154.8}, {"member": "Ge(GeH₃)(OH)₂–GeH₃", "ωB97M-V": 103.8, "PBE0-D3(BJ)": 82.1, "r²SCAN-D4": 55.3, "LC-ωPBE-D3(BJ)": 131.1, "ωB97M-V in C-PCM": 106.2}], "agreement": {"margin": 4.0, "all methods": {"on_each_member's_sign": {"agree": 2, "disagree": 0}, "on_each_pair's_order": {"agree": 1, "disagree": 0}}, "PBE0-D3(BJ) against ωB97M-V": {"on_each_member's_sign": {"agree": 2, "disagree": 0}, "on_each_pair's_order": {"agree": 1, "disagree": 0}, "mean_difference": -23.5, "mean_absolute_difference_as_percent_of_the_mean_size": 19.1, "mean_absolute_difference_in_changes_between_members_as_percent_of_their_mean_size": 9.4}, "r²SCAN-D4 against ωB97M-V": {"on_each_member's_sign": {"agree": 2, "disagree": 0}, "on_each_pair's_order": {"agree": 1, "disagree": 0}, "mean_difference": -51.8, "mean_absolute_difference_as_percent_of_the_mean_size": 42.0, "mean_absolute_difference_in_changes_between_members_as_percent_of_their_mean_size": 17.0}, "LC-ωPBE-D3(BJ) against ωB97M-V": {"on_each_member's_sign": {"agree": 2, "disagree": 0}, "on_each_pair's_order": {"agree": 1, "disagree": 0}, "mean_difference": 27.6, "mean_absolute_difference_as_percent_of_the_mean_size": 22.4, "mean_absolute_difference_in_changes_between_members_as_percent_of_their_mean_size": 1.8}, "ωB97M-V in C-PCM against ωB97M-V": {"on_each_member's_sign": {"agree": 2, "disagree": 0}, "on_each_pair's_order": {"agree": 1, "disagree": 0}, "mean_difference": 7.05, "mean_absolute_difference_as_percent_of_the_mean_size": 5.7, "mean_absolute_difference_in_changes_between_members_as_percent_of_their_mean_size": 23.7}}}, {"quantity": "the free energy of the whole reaction with the neutral reagent, between separate molecules with no explicit water at 25 °C, in kJ/mol", "methods_and_checks": ["Each cluster is a free molecule, whose name gives the bond that breaks after a dash, or as atoms 1 and 2 of its SMILES, and one step's rate isn't a film's etch rate. The functionals' values are def2-TZVPD single points by PySCF 2.15.1, in SMD water unless another continuum is named, on B3LYP-D4's structures, which a learned potential proposed, and with B3LYP-D4's vibrations. Any CCSD(T) is Psi4 1.11's DLPNO, with MP2's correction to the basis limit and ωB97M-V's solvation. The separate reactants are the cluster alone, and the etchant with its waters, each at 1 mol/L but for water, which is pure.", "Against eight measured equilibria, ωB97M-V's net reactions are 28 kJ/mol (109%) too favourable for the four in which HF replaces a borate's OH, and 6 (47%) off on average for the rest."], "members": [{"member": "GeH₂(GeH₃)–GeH₃", "ωB97M-V": -256.7, "PBE0-D3(BJ)": -241.7, "r²SCAN-D4": -252.8, "LC-ωPBE-D3(BJ)": -258.9, "CCSD(T)": -256.9, "ωB97M-V in C-PCM": -253.0}, {"member": "Ge(GeH₃)(OH)₂–GeH₃", "ωB97M-V": -293.3, "PBE0-D3(BJ)": -278.7, "r²SCAN-D4": -291.6, "LC-ωPBE-D3(BJ)": -296.2, "CCSD(T)": -295.2, "ωB97M-V in C-PCM": -292.0}], "agreement": {"margin": 4.0, "all methods": {"on_each_member's_sign": {"agree": 2, "disagree": 0}, "on_each_pair's_order": {"agree": 1, "disagree": 0}}, "PBE0-D3(BJ) against ωB97M-V": {"on_each_member's_sign": {"agree": 2, "disagree": 0}, "on_each_pair's_order": {"agree": 1, "disagree": 0}, "mean_difference": 14.8, "mean_absolute_difference_as_percent_of_the_mean_size": 5.4, "mean_absolute_difference_in_changes_between_members_as_percent_of_their_mean_size": 1.1}, "r²SCAN-D4 against ωB97M-V": {"on_each_member's_sign": {"agree": 2, "disagree": 0}, "on_each_pair's_order": {"agree": 1, "disagree": 0}, "mean_difference": 2.8, "mean_absolute_difference_as_percent_of_the_mean_size": 1.0, "mean_absolute_difference_in_changes_between_members_as_percent_of_their_mean_size": 6.0}, "LC-ωPBE-D3(BJ) against ωB97M-V": {"on_each_member's_sign": {"agree": 2, "disagree": 0}, "on_each_pair's_order": {"agree": 1, "disagree": 0}, "mean_difference": -2.55, "mean_absolute_difference_as_percent_of_the_mean_size": 0.9, "mean_absolute_difference_in_changes_between_members_as_percent_of_their_mean_size": 1.9}, "CCSD(T) against ωB97M-V": {"on_each_member's_sign": {"agree": 2, "disagree": 0}, "on_each_pair's_order": {"agree": 1, "disagree": 0}, "mean_difference": -1.05, "mean_absolute_difference_as_percent_of_the_mean_size": 0.4, "mean_absolute_difference_in_changes_between_members_as_percent_of_their_mean_size": 4.6}, "ωB97M-V in C-PCM against ωB97M-V": {"on_each_member's_sign": {"agree": 2, "disagree": 0}, "on_each_pair's_order": {"agree": 1, "disagree": 0}, "mean_difference": 2.5, "mean_absolute_difference_as_percent_of_the_mean_size": 0.9, "mean_absolute_difference_in_changes_between_members_as_percent_of_their_mean_size": 6.6}}}]}